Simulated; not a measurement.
{"formula": "ZrNiBi", "space_group": "F-43m", "property": "dilute substitutional solute", "of": {"solute": "Al"}, "method": {"name": "r²SCAN supercell, relaxed in a fixed cell and corrected for its strain", "program": "dft", "known_error": "In pure non-magnetic metals, plain r²SCAN missed 22 measured heats of solution by 0.13 eV on average and up to 0.5, 32 changes of volume by 0.6 Å³ and up to 3.8, with transition metals' the worst, and 18 bindings with a vacancy by 0.07 eV and up to 0.2, and all three heats at saturation were 0.3 to 0.7 eV too high; no compound was checked."}, "notes": ["One atom of Al took the place of one of Bi or Zr or Ni in a supercell of 48 atoms that repeats every 10.8 Å, and the atoms were relaxed in the fixed cell. Each of three unlike sites was calculated.", "The values leave out spin–orbit coupling.", "The remaining notes are on the crystal's structure and ground state.", "A real form can lie above another if it is made at high pressure or temperature. DFT can also misrank two forms, as r²SCAN puts rutile above anatase, and hcp Co above bcc."], "structure": {"cell": {"a": 6.24}, "sites": [["Zr", "4a", 0, 0, 0], ["Ni", "4c", 0.25, 0.25, 0.25], ["Bi", "4b", 0.5, 0.5, 0.5]], "relaxed_in": "r²SCAN", "starting_structure": "a calculated one from the Materials Project"}, "values": {"replaces": "Bi", "heat_of_solution_from_its_element_eV": -2.11, "chemical_potential_of_the_replaced_atom_for_that_heat_from_its_element_eV": -0.38, "heat_of_solution_at_saturation_eV": -0.93, "change_of_volume_Å3_per_solute_atom": -8.9}, "ground_state": {"method": "r²SCAN", "program": "dft", "energy_above_hull_meV_per_atom": 88, "magnetic_order": "none"}, "notes_on_the_results": {"notes": ["Its heat of solution on Bi is −2.11 eV, counted from fcc Al (space group Fm-3m), so dissolving it gives off heat. By these energies the host lies above a mixture of other phases, and so can't grow in equilibrium. The conditions that those would set stand in for its growth, with a chemical potential, counted from the element at 0 K, of −0.38 eV for Bi. The heat would be −0.17 eV on Zr and 2.31 eV on Ni. At saturation the heat on Bi is −0.93 eV, with chemical potentials, counted from the elements at 0 K, of −1.18 eV for Al and −0.38 eV for Bi, in equilibrium with solid ZrNi₃ from the Materials Project, solid Zr₅NiBi₃ (structure by analogy), solid Zr₃Ni₄Bi₄ from OQMD and solid Ni₂ZrAl from OQMD. That heat depends on how stable solid Zr₅NiBi₃, solid Zr₃Ni₄Bi₄ and solid Ni₂ZrAl really are, for which only a predicted structure was used. With little or no cost even then, it may dissolve far beyond the dilute limit, or form a compound that isn't listed. The host lies 88 meV per atom above its competing phases of other formulas, and is taken as level with them for the chemical potentials, which is a convention: setting them by the host and some of those phases could move a heat by many times that much.", "With the Al on Bi, relaxing moves the nearest atoms: 4 Ni by 0.11 Å inwards; 6 Zr by 0.12 Å inwards. The Al stays on the site, and as nearest neighbours has 4 Ni at 2.59 Å and 6 Zr at 3.00 Å. By the cell's stress and the host's bulk modulus, each atom of Al would shrink the crystal by 8.9 Å³, or 44% of a mean atom's volume. For the fixed cell's strain, 0.02 eV has been taken off its energy there. This state has no moments, and no run started with one on the solute.", "On Zr the Al would change the volume by −1.6 Å³, and has 4 Ni at 2.69 Å and 6 Bi at 3.06 Å. On Ni it would change the volume by +12.1 Å³, and has 4 Bi at 2.74 Å and 4 Zr at 2.79 Å.", "No site between the atoms was calculated. Each cell was relaxed again after the Al had been pushed 0.3 Å off its place, so that no symmetry could hold it. That gained no more than 0.02 eV. A lower form may still have been missed. Zero-point motion and the entropy of vibrations are left out.", "The remaining notes are on the crystal's structure and ground state.", "Another structure of this formula, one from Alexandria in space group Pmma, lies 43 meV per atom below the crystal."]}, "run_times": {"this_property": ["Choice of a supercell: 3 s on 16 vCPUs (AMD EPYC).", "r²SCAN single point, 3 runs (3 atoms, 3,456 k-points): 13 to 17 s each on 4 vCPUs (Intel Xeon), summing to 46 s.", "r²SCAN single point, 6 runs (48 atoms): from 41 s (3×3×3 k-mesh, spin-polarised) to 99 s (6×6×6 k-mesh) on 16 vCPUs, summing to 6.1 min.", "r²SCAN relaxation in a fixed cell, 9 runs (48 atoms, 3×3×3 k-mesh): from 12 s (4 steps) to 70 s (5 steps) on 16 vCPUs, summing to 5.6 min.", "Together these used 3.2 vCPU-hours.", "Its runs, timed or not, include those on the perfect crystal, but not any shared ones behind its elements' energies and its competing phases."]}}